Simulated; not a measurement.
{"formula": "Rh", "space_group": "Fm-3m", "property": "sound speeds, the Debye temperature, and rough estimates of the thermal conductivity", "method": {"name": "Christoffel's equation for sound, starting from the crystal as relaxed in RPBE", "program": "dft", "run_in": "RPBE", "by_quantity": ["Debye temperature, longitudinal speed of sound, transverse speed of sound: RPBE, from the elastic constants"], "in_general": "The elastic constants, from strained cells in the ground state's own method, give the speeds and the Debye temperature. Cahill's model gives the conductivity of a glass, and Slack's formula a rough one for the crystal, with no scattering calculated and the anharmonicity guessed from Poisson's ratio. In our test on 51 measured crystals, with r²SCAN's elastic constants, Slack's was typically off by a factor of 2.6, either way. The ground state's own program gives the stresses. Our own scripts fit the elastic constants to them, and apply the published formulas."}, "values": {"longitudinal_sound_speed_of_a_polycrystal_in_km/s": 6.01, "shear_sound_speed_of_a_polycrystal_in_km/s": 3.47, "Debye_mean_of_the_sound_speeds_in_km/s": 3.83, "highest_sound_speed_in_any_direction_in_km/s": 6.28, "lowest_sound_speed_in_any_direction_in_km/s": 3.02, "acoustic_impedance_of_a_polycrystal_in_MRayl": 71.8, "Debye_temperature_from_the_elastic_constants_in_K": 470, "least_lattice_thermal_conductivity_at_300_K_by_Cahill's_model_in_W/(m_K)": 1.05, "lattice_thermal_conductivity_at_300_K_by_Slack's_formula_in_W/(m_K)": null}, "structure": {"cell": {"a": 3.853}, "sites": [["Rh", "4a", 0, 0, 0]], "relaxed_in": "RPBE", "starting_structure": "a measured one from the Crystallography Open Database"}, "notes_on_the_results": {"notes": ["Sound, from the elastic constants by the DFT code's RPBE: in a polycrystal 6.01 km/s lengthwise and 3.47 in shear, from a bulk modulus of 240 GPa, a shear modulus of 144 GPa and a density of 11.95 g/cm³. Its acoustic impedance is 71.8 MRayl.", "The three waves' speeds in km/s are 5.67, 3.81 and 3.81 along a. Over all directions they range from 3.02 to 6.28.", "Debye temperature: 470 K, from a mean speed of 3.83 km/s, which is over the single crystal's directions and weights the slowest waves most.", "Cahill's model gives 1.05 W/(m K) at 300 K for the conductivity that its lattice would have as a glass, which is roughly the least that it could have.", "In RPBE it is a metal, whose electrons carry and scatter heat, so Slack's estimate is left out."]}, "run_times": {"this_calculation": ["RPBE relaxation in a fixed cell for the elastic constants, 2 runs (1 atom, 30×30×30 k-mesh, 1 step): 8 s each on 4 vCPUs (AMD EPYC)."]}}